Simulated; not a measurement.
{"material": "amorphous SiO₂/largely crystalline HfO₂ with an oxide layer of 75% Sc and 25% Be", "family": "dipole layers between amorphous silica and largely crystalline hafnia", "design": {"dopant": "Be", "codopant": "Sc", "share": 75}, "added_cations_1e14_per_cm2": {"Be": 1.81, "Sc": 5.44}, "method": "Learned potentials made this structure. NEP89 quenched the two films, and PET-MAD relaxed them, and then, with every mass set to 25 u, melted the middle of the stack at 5000 K, held it at 3200 K for 4.5 ps, cooled it to 1400 K in 9 ps and then to 100 K, and relaxed it. r²SCAN at 500 eV (PAW, Γ point, dipole correction) then relaxed it for up to 12 steps, towards 0.12 eV/Å. Atoms tagged 0 stayed where the potentials put them, and those tagged 2 moved as one body. The undoped stacks' and crystalline oxides' values were calculated beforehand in the DFT code, with the same PAW files. A threshold shift is the vacuum step of a blank, which is the same stack with a layer of HfO₂, less this stack's.", "check_against_measurements": "This method missed its check: for six elements, differences between mean shifts were 0.32 V off, where 0.25 was allowed and predicting no change gives 0.44. That supports a large change's direction, and not its size. The other quantities are unchecked. No measured shift was compared for Be. Measured with Sc alone, in other stacks: −0.05 V for a whole film of its oxide, with fixed charge taken out (Adachi et al., ECS Transactions 11(4), 157, 2007).", "limits": "There is no silicon channel, gate metal or fixed charge, and the layer was put at the interface by hand. The potentials have no explicit long-range electrostatics. PET-MAD's energies favour large dipoles more than r²SCAN's do, so it probably exaggerates differences between layers. The slab's free faces can set its gap. The melt's height is fixed by an assumed volume for each oxide, which the added thickness mostly repeats.", "note": "This is one small glass. Its step scatters from glass to glass by 0.6 to 1.2 V, depending on the layer, so only the mean of many is a prediction. A state's shares are as the DFT code divides it among the atoms, and another division would give other shares.", "zero_of_the_shifts": "The blank only adds HfO₂ to HfO₂, which should shift nothing, yet its vacuum step lies 0.26 ± 0.05 V from that of the stack with no layer, for an unknown cause. So the zero of these shifts is unsure by about that much, and those from the blank were mostly more negative than the measured ones. This layer's mean shift is negative from the blank and positive from the stack with no layer, so the calculation doesn't show which way it moves a threshold.", "threshold_shift_of_all_cells_V": {"mean": -0.103, "standard_error": 0.061, "cells": 128, "mean_from_the_stack_with_no_layer": 0.162}, "r2SCAN": {"vacuum_step_hafnia_less_silica_eV": -1.442, "slab_gap_eV": 4.075, "highest_filled_state_shares": {"Si": 0.0, "O": 0.95, "Hf": 0.05, "Sc": 0.0, "Be": 0.0}, "lowest_empty_state_shares": {"Si": 0.0, "O": 0.26, "Hf": 0.13, "Sc": 0.6, "Be": 0.0}, "threshold_shift_V": 0.195, "largest_force_left_eV_per_angstrom": 0.113, "dopants": {"Be": {"effective_coordination_number": 3.48, "oxygen_bond_angstrom": 1.578, "share_of_its_oxygens_on_Si": 0.29, "share_of_its_oxygens_on_Hf": 0.71}, "Sc": {"effective_coordination_number": 4.45, "oxygen_bond_angstrom": 2.049, "share_of_its_oxygens_on_Si": 0.41, "share_of_its_oxygens_on_Hf": 0.55}}, "Si_O_Si_bridges": 39, "oxygens_on_one_Si": 18, "O_O_bonds": 0}, "structure_from_the_learned_potentials": {"cell_angstrom": [10.5, 10.5, 29.0], "elements": "Si O O O O O O Si O Si O O Si O Si Si O O O O O O O Si O Si Si Si O Si O O Si O Si O O O Si Si O O O O O O Si Si O O O O O O Si Si O O O O O Si Si O O O O Si O Si O Si Hf O O Hf O O Hf Hf Hf O O Hf O O Hf O O O O O O Hf Hf O O Hf O O O O O O O O Hf O O Hf O O Hf Hf O O Hf O O O O O O Hf O Hf O O O Hf O O O Hf Hf Hf Hf O O O O O Hf Hf O O O O O O Sc Sc O Sc O O O Be Sc Sc O Be Sc", "tags": "1110101010101110100110010101011000111110100101100001110011010011010000012111122211122211212122121112111211122212212212112221211112122121212122221111111111111111111", "positions_angstrom": [[8.083, 4.39, 12.24], [4.645, 7.642, 10.951], [1.58, 0.713, 14.458], [4.388, 4.452, 6.38], [2.149, 9.074, 12.738], [7.135, 4.186, 6.312], [2.115, 0.528, 11.143], [8.097, 5.47, 6.688], [7.87, 10.178, 11.58], [2.338, 1.19, 6.124], [6.493, 1.359, 10.107], [5.652, 2.505, 7.757], [5.822, 7.704, 9.893], [7.041, 6.66, 10.144], [2.261, 6.064, 13.438], [0.326, 8.301, 8.749], [6.545, 9.154, 9.88], [5.387, 7.601, 8.357], [7.51, 8.94, 7.291], [6.542, 8.049, 13.132], [3.93, 1.97, 12.566], [2.685, 3.723, 8.092], [7.8, 0.941, 7.881], [0.696, 1.282, 10.87], [9.202, 10.196, 5.735], [6.403, 10.41, 10.824], [0.176, 9.542, 6.066], [1.704, 9.639, 14.246], [9.549, 5.746, 5.987], [3.639, 1.165, 11.217], [10.149, 8.861, 12.011], [5.148, 8.707, 6.095], [6.307, 1.23, 8.529], [0.181, 9.492, 7.681], [1.123, 8.232, 11.682], [7.243, 5.472, 13.128], [9.374, 8.47, 9.592], [1.32, 6.745, 12.262], [7.321, 5.245, 9.427], [5.132, 10.328, 6.352], [7.65, 4.268, 10.672], [1.743, 5.409, 6.152], [5.978, 4.854, 8.593], [2.104, 4.466, 13.213], [0.517, 6.892, 7.959], [3.587, 1.976, 9.787], [6.776, 3.167, 16.306], [0.481, 6.482, 6.385], [0.49, 7.967, 5.599], [2.345, 2.781, 5.666], [3.814, 0.568, 5.806], [3.71, 6.686, 13.431], [1.376, 8.339, 10.052], [9.635, 4.89, 12.317], [2.765, 4.144, 6.522], [6.256, 7.944, 7.027], [4.805, 10.428, 11.282], [0.18, 1.922, 12.236], [8.501, 5.274, 8.263], [5.251, 10.049, 13.847], [6.557, 0.323, 5.689], [7.849, 10.387, 6.62], [7.054, 6.79, 14.049], [10.053, 0.329, 10.283], [1.267, 0.123, 5.494], [0.983, 2.475, 9.796], [5.297, 0.058, 7.977], [2.272, 2.344, 8.837], [1.971, 1.234, 7.707], [5.749, 4.013, 7.203], [7.004, 6.656, 6.408], [9.233, 9.538, 10.831], [9.972, 2.144, 23.07], [3.943, 1.68, 16.034], [6.952, 5.88, 17.767], [5.259, 6.295, 16.901], [4.282, 2.962, 18.858], [3.574, 3.893, 23.497], [2.132, 7.392, 21.975], [4.722, 5.641, 23.063], [0.346, 3.625, 13.121], [7.377, 0.523, 19.733], [5.108, 8.076, 17.875], [9.97, 5.643, 23.079], [5.972, 5.642, 21.478], [6.014, 0.391, 23.445], [0.903, 1.967, 19.354], [9.596, 4.768, 18.705], [8.822, 7.394, 23.506], [1.588, 3.741, 16.296], [8.826, 0.4, 23.505], [2.091, 0.36, 19.857], [8.823, 3.892, 23.501], [4.721, 9.139, 23.069], [0.471, 8.839, 19.342], [0.722, 9.137, 21.494], [1.634, 3.86, 19.73], [3.518, 3.289, 17.086], [5.428, 4.026, 16.508], [0.765, 3.895, 23.443], [7.648, 9.595, 17.455], [8.322, 7.324, 14.933], [7.911, 10.156, 14.321], [3.25, 9.14, 21.681], [6.592, 2.116, 15.063], [7.03, 2.179, 17.642], [0.8, 5.737, 19.371], [8.501, 2.144, 21.681], [0.766, 0.393, 23.444], [7.387, 7.394, 21.972], [10.083, 0.249, 19.247], [3.574, 7.391, 23.496], [9.973, 9.143, 23.081], [7.968, 5.717, 19.359], [8.5, 9.146, 21.694], [3.246, 5.642, 21.68], [8.62, 0.834, 18.01], [0.728, 2.142, 21.488], [4.993, 0.252, 18.995], [7.182, 3.856, 19.871], [0.72, 5.646, 21.492], [3.253, 2.14, 21.687], [6.015, 3.898, 23.444], [5.95, 2.169, 19.434], [3.574, 0.39, 23.5], [6.317, 9.136, 19.024], [10.148, 2.938, 14.85], [8.132, 3.979, 16.102], [3.406, 5.426, 16.92], [7.388, 0.394, 21.977], [2.01, 9.0, 17.906], [8.499, 5.645, 21.691], [6.014, 7.388, 23.44], [1.315, 7.896, 16.353], [7.385, 3.895, 21.972], [8.888, 9.06, 15.733], [4.721, 2.142, 23.076], [10.136, 8.537, 17.292], [5.975, 2.148, 21.493], [7.227, 7.55, 19.886], [0.764, 7.394, 23.453], [5.975, 9.138, 21.487], [2.136, 3.891, 21.971], [2.137, 0.39, 21.973], [1.884, 7.374, 19.866], [2.067, 1.655, 17.704], [1.616, 6.265, 14.967], [2.736, 8.949, 15.292], [0.3, 8.899, 14.795], [5.861, 6.575, 15.119], [4.765, 1.384, 14.276], [4.44, 8.337, 12.75], [10.065, 2.411, 17.808], [8.434, 1.653, 14.317], [8.073, 2.907, 12.88], [0.902, 6.025, 17.293], [9.462, 0.626, 16.102], [1.956, 5.305, 16.258], [3.231, 0.053, 18.154], [9.945, 4.235, 16.803], [9.821, 7.168, 19.573], [6.668, 9.49, 13.736], [0.827, 1.718, 15.996]]}, "structure_after_r2SCAN": {"cell_angstrom": [10.5, 10.5, 29.0], "elements": "Si O O O O O O Si O Si O O Si O Si Si O O O O O O O Si O Si Si Si O Si O O Si O Si O O O Si Si O O O O O O Si Si O O O O O O Si Si O O O O O Si Si O O O O Si O Si O Si Hf O O Hf O O Hf Hf Hf O O Hf O O Hf O O O O O O Hf Hf O O Hf O O O O O O O O Hf O O Hf O O Hf Hf O O Hf O O O O O O Hf O Hf O O O Hf O O O Hf Hf Hf Hf O O O O O Hf Hf O O O O O O Sc Sc O Sc O O O Be Sc Sc O Be Sc", "tags": "1110101010101110100110010101011000111110100101100001110011010011010000012111122211122211212122121112111211122212212212112221211112122121212122221111111111111111111", "positions_angstrom": [[8.043, 4.258, 12.235], [4.614, 7.601, 10.934], [1.573, 0.511, 14.507], [4.388, 4.452, 6.38], [2.119, 8.957, 12.745], [7.135, 4.186, 6.312], [2.122, 0.428, 11.092], [8.097, 5.47, 6.688], [7.881, 10.142, 11.582], [2.338, 1.19, 6.124], [6.511, 1.331, 10.103], [5.652, 2.505, 7.757], [5.808, 7.665, 9.898], [7.019, 6.616, 10.164], [2.18, 5.905, 13.42], [0.326, 8.301, 8.749], [6.535, 9.111, 9.909], [5.387, 7.601, 8.357], [7.51, 8.94, 7.291], [6.431, 7.911, 13.199], [3.826, 1.896, 12.59], [2.685, 3.723, 8.092], [7.8, 0.941, 7.881], [0.711, 1.206, 10.844], [9.202, 10.196, 5.735], [6.418, 10.386, 10.828], [0.176, 9.542, 6.066], [1.659, 9.438, 14.276], [9.549, 5.746, 5.987], [3.62, 1.116, 11.211], [10.126, 8.799, 12.005], [5.148, 8.707, 6.095], [6.307, 1.23, 8.529], [0.181, 9.492, 7.681], [1.084, 8.136, 11.687], [7.156, 5.331, 13.083], [9.362, 8.438, 9.575], [1.237, 6.647, 12.278], [7.329, 5.215, 9.432], [5.132, 10.328, 6.352], [7.673, 4.199, 10.644], [1.743, 5.409, 6.152], [5.978, 4.854, 8.593], [2.034, 4.316, 13.142], [0.517, 6.892, 7.959], [3.578, 1.96, 9.799], [6.68, 2.893, 16.345], [0.481, 6.482, 6.385], [0.49, 7.967, 5.599], [2.345, 2.781, 5.666], [3.814, 0.568, 5.806], [3.626, 6.538, 13.413], [1.36, 8.283, 10.064], [9.589, 4.758, 12.393], [2.765, 4.144, 6.522], [6.256, 7.944, 7.027], [4.83, 10.434, 11.295], [0.191, 1.781, 12.24], [8.501, 5.274, 8.263], [5.093, 9.886, 13.903], [6.557, 0.323, 5.689], [7.849, 10.387, 6.62], [6.97, 6.616, 14.047], [10.055, 0.275, 10.254], [1.267, 0.123, 5.494], [0.985, 2.438, 9.81], [5.297, 0.058, 7.977], [2.272, 2.344, 8.837], [1.971, 1.234, 7.707], [5.749, 4.013, 7.203], [7.004, 6.656, 6.408], [9.229, 9.497, 10.822], [9.91, 1.843, 23.097], [3.876, 1.505, 16.08], [6.909, 5.599, 17.776], [5.209, 6.023, 16.908], [4.212, 2.647, 18.926], [3.512, 3.591, 23.523], [2.07, 7.09, 22.002], [4.66, 5.34, 23.09], [0.291, 3.465, 13.153], [7.339, 0.24, 19.758], [5.081, 7.806, 17.869], [9.908, 5.342, 23.105], [5.91, 5.341, 21.505], [5.952, 0.09, 23.471], [0.838, 1.676, 19.377], [9.532, 4.521, 18.717], [8.76, 7.093, 23.532], [1.503, 3.51, 16.35], [8.764, 0.099, 23.531], [2.038, 0.074, 19.885], [8.761, 3.59, 23.527], [4.659, 8.837, 23.095], [0.422, 8.561, 19.363], [0.66, 8.835, 21.52], [1.574, 3.571, 19.736], [3.43, 3.06, 17.179], [5.358, 3.775, 16.609], [0.703, 3.593, 23.47], [7.608, 9.331, 17.465], [8.25, 7.138, 14.915], [7.78, 9.99, 14.383], [3.188, 8.839, 21.708], [6.465, 1.914, 15.049], [6.941, 1.874, 17.646], [0.742, 5.463, 19.394], [8.439, 1.843, 21.708], [0.704, 0.092, 23.47], [7.325, 7.092, 21.998], [10.029, -0.033, 19.264], [3.512, 7.09, 23.522], [9.911, 8.841, 23.107], [7.885, 5.422, 19.382], [8.438, 8.844, 21.721], [3.184, 5.34, 21.706], [8.564, 0.571, 18.036], [0.666, 1.841, 21.514], [4.949, -0.05, 19.025], [7.118, 3.552, 19.893], [0.658, 5.345, 21.518], [3.19, 1.839, 21.713], [5.953, 3.597, 23.47], [5.888, 1.863, 19.464], [3.512, 0.088, 23.526], [6.28, 8.847, 19.023], [10.095, 2.715, 14.867], [8.059, 3.657, 16.103], [3.332, 5.196, 16.944], [7.326, 0.093, 22.003], [1.961, 8.726, 17.937], [8.437, 5.343, 21.717], [5.952, 7.087, 23.466], [1.262, 7.655, 16.366], [7.323, 3.593, 21.998], [8.832, 8.863, 15.725], [4.659, 1.84, 23.102], [10.082, 8.283, 17.283], [5.913, 1.847, 21.52], [7.155, 7.257, 19.91], [0.702, 7.092, 23.48], [5.913, 8.836, 21.513], [2.074, 3.59, 21.997], [2.075, 0.089, 21.999], [1.833, 7.082, 19.89], [1.991, 1.376, 17.726], [1.552, 6.022, 14.971], [2.674, 8.716, 15.31], [0.248, 8.703, 14.794], [5.801, 6.313, 15.128], [4.624, 1.232, 14.292], [4.352, 8.203, 12.757], [9.987, 2.16, 17.861], [8.338, 1.507, 14.342], [8.02, 2.766, 12.875], [0.848, 5.792, 17.317], [9.407, 0.404, 16.119], [1.883, 5.074, 16.287], [3.178, -0.218, 18.187], [9.867, 3.976, 16.826], [9.775, 6.909, 19.603], [6.511, 9.334, 13.849], [0.755, 1.489, 16.027]]}, "run_times": ["melt and quench of 2 cells with the learned potential PET-MAD, 64 runs (163 atoms): 2,626 to 5,977 s each on 4 vCPUs (AMD EPYC, Intel Xeon).", "r²SCAN relaxation, 128 runs (163 atoms): 97 to 1,027 s each on 16 vCPUs (AMD EPYC, Intel Xeon).", "HSE06 single point, 4 runs (163 atoms): 608 to 987 s each on 16 vCPUs (AMD EPYC, Intel Xeon)."]}